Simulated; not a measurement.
{"formula": "MgTiSiO5", "space_group": "Cc", "property": "Seebeck coefficient against doping and temperature", "of": {"carriers": "holes"}, "method": {"name": "Boltzmann equation at a constant relaxation time, on HSE06's bands with spin–orbit coupling, as our own script fitted them to its levels and r²SCAN's", "program": "The DFT code and BoltzTraP2 26.3.1", "known_error": "In our only tests with gaps over 1 eV in r²SCAN, on three oxides and TiCoSb, whose gaps reach 2.2 eV, it fell short of all 14 measured coefficients, typically by a third."}, "notes": ["BoltzTraP2 interpolated the bands from 329 k-points that symmetry leaves distinct, and misses further points near the edges by about 1 meV.", "Each mass is that of one parabolic band with as many holes and the same conductivity or Seebeck coefficient.", "The values without an axis are for grains of all orientations side by side. In so low a symmetry the axes are the conductivity's principal ones, which are found anew at each doping and temperature.", "While one sign of carrier conducts, the coefficient depends on how the relaxation time changes with energy, and not on its length. The second set of values has scattering in proportion to the density of states, which in doped crystals missed measurements by more, nearly always falling short, and sometimes had the wrong sign.", "Doping only moves the Fermi level in the static crystal's bands, which is crude at 10²¹ per cm³. Phonon drag and polarons are left out, and whether the crystal can be so doped or so heated isn't calculated.", "The remaining notes are on the crystal's structure and ground state.", "In a wide-gap oxide of Ti, V, Nb, Ta, Mo or W, the gap in r²SCAN is typically 0 to 15% below the measured edge of absorption, by our tests."], "caution": "Some of these results are doubtful; see the notes after them.", "values": {"net_doping_per_cm3": [1e+18, 1e+19, 1e+20, 1e+21], "seebeck_coefficient_microvolt_per_K": {"300 K": [773, 574, 376, 182], "600 K": [834, 635, 437, 239], "900 K": [861, 663, 464, 266]}, "seebeck_coefficient_with_scattering_by_density_of_states_microvolt_per_K": {"300 K": [735, 537, 340, 154], "600 K": [819, 621, 423, 228], "900 K": [855, 657, 459, 261]}, "seebeck_coefficient_by_axis_microvolt_per_K": {"best conducting": {"300 K": [768, 570, 372, 177], "600 K": [824, 626, 428, 229], "900 K": [849, 651, 452, 253]}, "second": {"300 K": [776, 578, 380, 188], "600 K": [851, 653, 455, 259], "900 K": [880, 681, 483, 284]}, "third": {"300 K": [788, 589, 391, 194], "600 K": [844, 646, 447, 249], "900 K": [876, 678, 479, 281]}}, "conductivity_over_relaxation_time_1e18_per_ohm_m_s": {"300 K": [0.0058, 0.058, 0.58, 5.4], "600 K": [0.0043, 0.043, 0.43, 4.1], "900 K": [0.0035, 0.035, 0.35, 3.4]}, "conductivity_over_relaxation_time_by_axis_1e18_per_ohm_m_s": {"best conducting": {"300 K": [0.011, 0.11, 1.1, 10], "600 K": [0.008, 0.08, 0.8, 7.5], "900 K": [0.0062, 0.062, 0.61, 5.9]}, "second": {"300 K": [0.0034, 0.034, 0.34, 3.1], "600 K": [0.0028, 0.028, 0.28, 2.7], "900 K": [0.0025, 0.025, 0.25, 2.4]}, "third": {"300 K": [0.0027, 0.027, 0.27, 2.7], "600 K": [0.0022, 0.022, 0.22, 2.2], "900 K": [0.0019, 0.019, 0.19, 1.9]}}, "fermi_level_below_the_valence_band_top_eV": {"300 K": [-0.18, -0.12, -0.06, 0.01], "600 K": [-0.4, -0.28, -0.16, -0.04], "900 K": [-0.65, -0.47, -0.29, -0.1]}, "conductivity_mass_in_electron_masses": {"300 K": [4.8, 4.8, 4.9, 5.3], "600 K": [6.5, 6.5, 6.5, 6.8], "900 K": [8.0, 8.0, 8.0, 8.3]}, "seebeck_mass_in_electron_masses": {"300 K": [8.7, 8.7, 8.7, 8.2], "600 K": [7.0, 7.0, 6.9, 6.7], "900 K": [5.7, 5.8, 5.7, 5.5]}, "highest_power_factor_over_relaxation_time_1e10_W_per_m_K2_s": {"300 K": 18, "600 K": 24, "900 K": 24}, "doping_at_that_power_factor_per_cm3": {"300 K": 1e+21, "600 K": 1e+21, "900 K": 1e+21}, "seebeck_coefficient_at_that_power_factor_microvolt_per_K": {"300 K": 182, "600 K": 239, "900 K": 266}, "gap_of_these_bands_eV": 4.73}, "structure": {"cell": {"a": 6.817, "b": 8.139, "c": 7.076, "beta": 115.12}, "sites": [["Mg", "4a", 0, 0.1771, 0], ["Ti", "4a", 0.0668, 0.5108, 0.3018], ["Si", "4a", 0.0835, 0.1583, 0.5641], ["O", "4a", 0.0221, 0.2549, 0.7336], ["O", "4a", 0.0647, 0.4149, 0.0656], ["O", "4a", 0.1728, 0.2883, 0.4447], ["O", "4a", 0.2486, 0.0078, 0.681], ["O", "4a", 0.3795, 0.447, 0.901]], "relaxed_in": "r²SCAN", "starting_structure": "a calculated one from the Alexandria database"}, "ground_state": {"method": "r²SCAN", "program": "dft", "energy_above_hull_meV_per_atom": 62, "magnetic_order": "none"}, "notes_on_the_results": {"notes": ["The bands are r²SCAN's, corrected by a fit to HSE06's own levels at 41 k-points. Near the edges the fit misses a point that is left out of it by about 7 meV, on average.", "The bands have a gap of 4.73 eV, against a gap of 3.45 eV in r²SCAN with spin–orbit coupling.", "Within 0.3 eV of their top, the valence bands have maxima at a point near k = (0.32, 0.01, −0.03) (2 valleys), at the zone-boundary point k = (0.5, 0.5, −0.5) (one valley, 0.09 eV lower), at the zone-boundary point k = (0, 0, 0.5) (one valley, 0.11 eV lower) and at a point near k = (0.5, 0, −0.02) (2 valleys, 0.21 eV lower). Here k is in the reciprocal axes of the conventional cell. Near the conduction band's bottom the fit misses one of HSE06's own levels by 25 meV. Valleys with a barrier of under 15 meV between them count as one.", "The highest power factor is sought among the dopings of 10¹⁷ to 10²¹ per cm³ that give the coefficient the carriers' own sign, and leave the Fermi level within 0.5 eV of the gap. At 300, 600 and 900 K it is still rising at one of those limits.", "The remaining notes are on the crystal's structure and ground state.", "The crystal's relaxation moved far from the starting structure."]}, "run_times": {"this_property": ["r²SCAN+SOC single point with band energies, 5 runs (16 atoms, 63 k-points): from 26 s (bands at 49 k-points) to 56 s (bands at 126 k-points) on 16 vCPUs (Intel Xeon), summing to 3.5 min.", "Gaussian-process model of a hybrid's correction to the bands, 3 runs: 2 to 4 s each on 4 vCPUs (AMD EPYC), summing to 8 s.", "HSE06+SOC single point with band energies, 2 runs (16 atoms, 24 k-points, light settings): 2.4 min (bands at 18 k-points) and 2.5 min (bands at 12 k-points) on 16 vCPUs (Intel Xeon).", "BoltzTraP2, band interpolation and Boltzmann transport (16 atoms, 30 bands, 329 irreducible k-points): 8 s on 4 vCPUs (AMD EPYC).", "BoltzTraP2, band interpolation and search for valleys (16 atoms, 30 bands, 329 irreducible k-points): 3 s on 4 vCPUs (AMD EPYC).", "Together these used 2.3 vCPU-hours."]}}